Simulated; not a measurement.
{"formula": "LiDyO2", "space_group": "Pnma", "property": "large polarons", "method": {"name": "r²SCAN, by Fröhlich's model and Feynman's solution of it, from the band masses, the Born charges and the vibrations at Γ", "program": "our DFT code", "known_error": "In our tests on six simple semiconductors and halides, the electrons' coupling lay within 20% of the value that follows from measurements in five (listed by Devreese, arXiv:cond-mat/0004497) and was half of it in CuCl (whose measured phonon we took from memory), and holes, edges of d or f bands and compounds of Pb, Bi or Po weren't tested; none of those tests used our PAW files with 4f in the core."}, "notes": ["With 4f held in the core, the band edges are those of the other electrons, and the real crystal may have a 4f level between them.", "Masses are in electron masses, at the polar phonons' energy from each band edge, and α is the Fröhlich coupling. The model leaves out short-range forces, which can trap a carrier whatever its α.", "Here k is in the reciprocal vectors of the cell that is given.", "The remaining notes are on the crystal's structure and ground state.", "Dy is calculated as trivalent, with its 4f electrons held in the core, so their moment and levels are left out. Its PAW file is pslibrary's, regenerated with an added f projector that was set by agreement with VASP.", "The gap in r²SCAN is usually too narrow, but the 4f levels that are left out, above all Pr's and Tb's, can really lie inside a wide gap, and make the real one narrower still."], "caution": "The crystal's structure or ground state is in some doubt; see the notes after the results.", "structure": {"cell": {"a": 11.147, "b": 3.366, "c": 5.266}, "sites": [["Li", "4c", 0.0665, 0.25, 0.0962], ["Dy", "4c", 0.3597, 0.25, 0.0457], ["O", "4c", 0.0266, 0.25, 0.7421], ["O", "4c", 0.2049, 0.25, 0.3056]], "relaxed_in": "r²SCAN", "starting_structure": "a calculated one from the Materials Project"}, "values": {"electron_frohlich_coupling": 2.95, "electron_polaron_binding_meV": 215, "electron_polaron_mass_m_e": 2.1, "hole_frohlich_coupling": null, "hole_polaron_binding_meV": null, "hole_polaron_mass_m_e": null, "mean_longitudinal_polar_phonon_meV": 70}, "ground_state": {"method": "r²SCAN", "program": "our DFT code", "energy_above_hull_meV_per_atom": 0, "magnetic_order_without_4f_moments": "none"}, "notes_on_the_results": {"notes": ["ε∞ is 3.56 and ε₀ is 14.3, and 1/ε∞ − 1/ε₀, as a mean over directions, is 0.210. The longitudinal polar modes that screen most lie between 45 and 86 meV.", "Electrons, at Γ: the conductivity mass is 1.0, and α uses ⟨√m⟩² = 0.99, over 2 bands. Summed over the polar modes, α is 2.95, and with a mean phonon of 70 meV the length √(ħ/2mω) is 7.4 Å. The polaron is bound by 215 meV, and its mass is 2.1. With the band's anisotropy, the coupling adds to the polaron's mass, to first order, as α = 3.42 would in a round band. The bands' mixing, which is left out, would make the polaron heavier. By direction and band, the masses run from about 0.42 to 4.5 or more, so one mass stands for them only roughly. The band is no ellipsoid, and by a rough estimate its warping could change the polaron's mass by a tenth to a fifth.", "Holes, at a point near k = (0, 0, 0.13): the conductivity mass is 4.6, and α uses ⟨√m⟩² = 5.1. Summed over the polar modes, α is 6.68, and with a mean phonon of 70 meV the length √(ħ/2mω) is 3.2 Å. The polaron is bound by 538 meV, and its mass is 65. With the band's anisotropy, the coupling adds to the polaron's mass, to first order, as α = 7.72 would in a round band. By direction and band, the masses run from about 2.5 to 10 or more, so one mass stands for them only roughly. The polaron's binding and mass are unsure, since so strongly coupled a carrier may well trap itself and hop, which a large polaron's model doesn't describe. None of these numbers for the holes counts as a value, since in r²SCAN another valley, or a flat stretch of the band, lies within 0.05 eV of their edge, and the model leaves that out.", "Each band within 0.12 eV of an edge is calculated out to 0.4 Å⁻¹ from it, and interpolated smoothly between the calculated directions. The conductivity mass is from the carriers' mean squared speed in those bands, by Boltzmann's weights. Their kT is set to two fifths of the phonons' energy, so that a parabolic band's current would be carried at that energy.", "For the coupling and the range of masses, a band is taken as a parabola in each direction, which understates α and the polaron's mass where it flattens further out. Where it doesn't reach the phonons' energy, the parabola is fitted where it comes nearest to that, and is rough. In the coupling, a split-off band counts by its Boltzmann factor at 300 K, or is left out if it's over 0.04 eV away and flat in some direction. A polaron's mass is the conductivity mass times the factor that Feynman's whole solution gives for the ellipsoid that best fits its band.", "The remaining notes are on the crystal's structure and ground state.", "Learned potentials relaxed some other structures of this formula and put them higher, and DFT didn't calculate them, so one may still be lower."]}, "run_times": {"this_property": ["Our DFT code, r²SCAN DFPT Γ-point phonons, permittivity and Born charges with their ground state (16 atoms, 48 k-points, 192-point k-mesh for the field's response in a reduced basis, 448-point k-mesh for the sum of the electric susceptibility): 2.1 min on 16 vCPUs (AMD EPYC).", "Our DFT code, r²SCAN single point with band energies, 2 runs (16 atoms, 48 k-points): 10 s (bands at 4 k-points) and 23 s (bands at 56 k-points) on 4 vCPUs (Intel Xeon).", "Our DFT code, r²SCAN single point with band energies (16 atoms, 48 k-points, bands at 105 k-points): 9 s on 16 vCPUs (Intel Xeon).", "Together these used 38 vCPU-minutes."]}}